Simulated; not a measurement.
{"formula": "TlCu2TaS4", "space_group": "Ama2", "property": "effective masses", "method": {"name": "r²SCAN without spin–orbit coupling or phonons, as the bare bands' conductivity masses, averaged over each edge's carriers at 300 K", "program": "The DFT code and BoltzTraP2 26.3.1", "known_error": "Without spin–orbit coupling, masses in compounds of Tl, Pb, Bi, Po or At can be far off, and in our tests on two lead chalcogenides were about four times the measured ones or more."}, "notes": ["A carrier's mass is the harmonic mean over directions.", "The distance to the next band is the least at one k-point, among the states within 0.1 eV of the edge.", "Spin–orbit coupling on its heavy atoms can change the masses markedly.", "Coordinates of k are in the reciprocal axes of the conventional cell.", "The remaining notes are on the crystal's structure and ground state.", "r²SCAN puts Cu's and Ag's filled d levels too high, so such a compound's gap is typically 0.6 to 1.1 eV too narrow, and can close.", "With spin–orbit coupling a gap in r²SCAN is usually too narrow, so it needn't be nearer the real one than the gap without."], "values": {"electron_mass_mₑ": 1.3, "electron_masses_by_direction_mₑ": {"along a": 0.99, "along b": 1.1, "along c": 2.8}, "electron_density_of_states_mass_mₑ": 3.3, "effective_density_of_conduction_states_at_300_K_per_cm3": 1.5e+20, "conduction_bottom_at": "zone-boundary point k = (0, 0.5, 0.5)", "distance_to_the_next_conduction_band_eV": 0.0, "hole_mass_mₑ": 1.7, "hole_masses_by_direction_mₑ": {"along a": 0.68, "along b": 6.8, "along c": 6.8}, "hole_density_of_states_mass_mₑ": 2.5, "effective_density_of_valence_states_at_300_K_per_cm3": 1e+20, "valence_top_at": "zone-boundary point k = (0, 1, 0)", "distance_to_the_next_valence_band_eV": 0.02}, "structure": {"cell": {"a": 7.418, "b": 18.394, "c": 5.521}, "sites": [["Tl", "4b", 0.25, 0.1815, 0], ["Cu", "4a", 0, 0, 0.2263], ["Cu", "4b", 0.25, 0.394, 0.2082], ["Ta", "4b", 0.25, 0.3885, 0.7078], ["S", "4b", 0.25, 0.2909, 0.4538], ["S", "4b", 0.25, 0.493, 0.4713], ["S", "8c", 0, 0.394, 0.9524]], "relaxed_in": "r²SCAN", "starting_structure": "a calculated one from the Materials Project"}, "ground_state": {"method": "r²SCAN", "program": "dft", "energy_above_hull_meV_per_atom": 0, "magnetic_order": "none"}, "run_times": {"this_property": ["r²SCAN single point with band energies, 6 runs (16 atoms, 24 k-points): from 16 s (bands at 37 k-points) to 57 s (bands at 320 k-points) on 16 vCPUs (AMD EPYC), summing to 4.1 min.", "BoltzTraP2, band interpolation and Boltzmann transport (16 atoms, 8 bands, 610 irreducible k-points): 17 s on 4 vCPUs (Intel Xeon).", "Together these used 66 vCPU-minutes."]}}